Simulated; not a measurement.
{"formula": "Li4PdZrO6", "space_group": "C2", "property": "electric field gradients and quadrupole couplings", "method": {"name": "r²SCAN", "program": "dft", "known_error": "In our tests on 74 crystals, 83 quadrupole couplings of various elements lay typically 10% from the measured ones, and within 25% four times in five, though small ones can be far off."}, "notes": ["The gradients are for atoms at rest. Vzz is the tensor's principal value of largest size. A coupling is the size of eQVzz/h, for the isotope's tabulated quadrupole moment Q (Stone, IAEA, INDC(NDS)-0833, 2021). A site's number counts its element's sites in the structure's order.", "The remaining notes are on the crystal's structure and ground state.", "In our tests on compounds of Rh, Ir, Pd, Pt or Au with oxygen or a halogen, the gap in r²SCAN was typically 30 to 50% narrower than HSE06's, which may itself be too wide."], "caution": "Some of these results are doubtful; see the notes after them.", "structure": {"cell": {"a": 5.182, "b": 9.052, "c": 5.169, "beta": 108.44}, "sites": [["Li", "2a", 0, 0, 0], ["Li", "2a", 0, 0.3028, 0], ["Li", "2a", 0, 0.6201, 0], ["Li", "2b", 0, 0.472, 0.5], ["Pd", "2b", 0, 0.1385, 0.5], ["Zr", "2b", 0, 0.8067, 0.5], ["O", "4c", 0.2304, 0.9772, 0.7404], ["O", "4c", 0.2377, 0.2949, 0.7365], ["O", "4c", 0.2447, 0.1429, 0.2635]], "relaxed_in": "r²SCAN", "starting_structure": "a calculated one from the Open Quantum Materials Database"}, "values": {"sites": {"Li1": {"Vzz_1e21_V_per_m2": -0.094, "asymmetry": 0.84, "Vzz_axis": "at 78° to its shortest bond (to O)", "isotope": "7Li", "quadrupole_coupling_size_MHz": 0.091, "highest_NQR_line_MHz": 0.05}, "Li2": {"Vzz_1e21_V_per_m2": -0.124, "asymmetry": 0.54, "Vzz_axis": "towards a neighbouring O", "isotope": "7Li", "quadrupole_coupling_size_MHz": 0.12, "highest_NQR_line_MHz": 0.063}, "Li3": {"Vzz_1e21_V_per_m2": 0.124, "asymmetry": 0.45, "Vzz_axis": "towards a neighbouring O", "isotope": "7Li", "quadrupole_coupling_size_MHz": 0.12, "highest_NQR_line_MHz": 0.062}, "Li4": {"Vzz_1e21_V_per_m2": -0.05, "asymmetry": 0.44, "Vzz_axis": "at 53° to its shortest bond (to O)", "isotope": "7Li", "quadrupole_coupling_size_MHz": 0.048, "highest_NQR_line_MHz": 0.025}, "Pd": {"Vzz_1e21_V_per_m2": null}, "Zr": {"Vzz_1e21_V_per_m2": 3.07, "asymmetry": 0.13, "isotope": "91Zr", "quadrupole_coupling_size_MHz": 13.1, "highest_NQR_line_MHz": 3.9}, "O1": {"Vzz_1e21_V_per_m2": 11.8, "asymmetry": 0.1, "isotope": "17O", "quadrupole_coupling_size_MHz": 7.29, "highest_NQR_line_MHz": 2.18}, "O2": {"Vzz_1e21_V_per_m2": 13.0, "asymmetry": 0.11, "isotope": "17O", "quadrupole_coupling_size_MHz": 8.03, "highest_NQR_line_MHz": 2.4}, "O3": {"Vzz_1e21_V_per_m2": 12.2, "asymmetry": 0.1, "isotope": "17O", "quadrupole_coupling_size_MHz": 7.53, "highest_NQR_line_MHz": 2.26}}}, "ground_state": {"method": "r²SCAN", "program": "dft", "energy_above_hull_meV_per_atom": 24, "magnetic_order": "none"}, "notes_on_the_results": {"notes": ["In 10²¹ V/m², Vzz comes out as −1.57 (asymmetry 0.24) at Pd. That isn't given as a value, since it's what is left of large parts that cancel, on which our codes have disagreed.", "Where the asymmetry is near 1, Vzz's sign and axis say little."]}, "run_times": {"this_property": ["r²SCAN single point with electric field gradients (12 atoms, 7×7×7 k-mesh): 25 s on 4 vCPUs (Intel Xeon)."]}}